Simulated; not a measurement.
{"formula": "NaPdZr2F11", "space_group": "C2/m", "property": "lattice thermal conductivity", "of": {"temperature_K": 300}, "method": {"name": "harmonic phonons by finite displacements in r²SCAN", "program": "Our DFT code for the forces and phonopy 4.13 for the interpolation, with our own scripts for the force constants and sums", "known_error": "In our tests of r²SCAN, 11 of 136 crystals with a measured structure had an imaginary mode, and in 7 crystals whose lowest mode was at 20i to 73i cm⁻¹, VASP's lay within 9 cm⁻¹ of it."}, "notes": ["Its magnetic state has less symmetry than its space group, as has any distortion that comes with it, which can split modes, and where it makes two kinds of one named point, the softer is listed.", "Wavevectors q are in the reciprocal axes of the conventional cell.", "The remaining notes are on the crystal's structure and ground state.", "r²SCAN can choose the wrong magnetic order, or give one to a crystal that really has none."], "caution": "The crystal's structure or ground state is in some doubt; see the notes after the results.", "values": {"conductivity_W_per_m_K": null}, "structure": {"cell": {"a": 9.29, "b": 6.86, "c": 7.857, "beta": 116.05}, "sites": [["Na", "2a", 0, 0, 0], ["Pd", "2c", 0, 0, 0.5], ["Zr", "4i", 0.4995, 0, 0.2308], ["F", "2d", 0, 0.5, 0.5], ["F", "4g", 0, 0.3316, 0], ["F", "4i", 0.2589, 0, 0.652], ["F", "4i", 0.265, 0, 0.1072], ["F", "8j", 0.0097, 0.2098, 0.2995]], "relaxed_in": "r²SCAN", "starting_structure": "a measured one from the Crystallography Open Database"}, "ground_state": {"method": "r²SCAN", "program": "our DFT code", "energy_above_hull_meV_per_atom": 12, "magnetic_order": "antiferromagnetic"}, "notes_on_the_results": {"notes": ["No conductivity was calculated, since the Boltzmann equation needs every phonon to be real.", "There are imaginary modes at 6 of the 8 wavevectors that were calculated. The lowest calculated mode is 46i cm⁻¹ at q = (1/2, 1/2, 1/2). It has 83% of its kinetic energy on Na and 16% on F, and moves the atoms mostly along c. Na moves furthest. So the crystal would distort at 0 K, unless zero-point motion prevents it. Heat can make such a structure stable, which harmonic phonons can't show.", "The remaining notes are on the crystal's structure and ground state.", "Without a U, the gap in r²SCAN of a compound with moments on an open d shell can be several times too narrow."]}, "run_times": {"this_property": ["Our DFT code, r²SCAN single point, 226 runs (spin-polarised): from 27 s (30 atoms, 48 k-points) to 3.2 min (60 atoms, 24 k-points) on 16 vCPUs, summing to 3.9 h.", "Our DFT code, PBEsol+U single point, 2 runs (30 atoms, spin-polarised): 11 s (24 k-points) and 27 s (96 k-points) on 16 vCPUs (AMD EPYC).", "Our DFT code, PBEsol+U relaxation (30 atoms, 24 k-points, spin-polarised, 6 steps): 21 s on 16 vCPUs (AMD EPYC).", "Our DFT code, PBEsol+U single point with band energies, 2 runs (30 atoms, 96 k-points, spin-polarised): 38 s (bands at 66 k-points) and 45 s (bands at 117 k-points) on 16 vCPUs (AMD EPYC).", "Our DFT code, PBEsol+U DFPT permittivity and Born charges with their ground state (30 atoms, 45 k-points, further k-points of its own for the field's response, spin-polarised): 66 s on 16 vCPUs (AMD EPYC).", "phonopy, phonon spectrum and thermal properties from given force constants (15 atoms): 7 s on 4 vCPUs (AMD EPYC).", "phonopy, phonon density of states from given force constants (15 atoms): 4 s on 4 vCPUs (AMD EPYC).", "Together these used 63 vCPU-hours."]}}